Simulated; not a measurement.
{"formula": "YTa3O9", "space_group": "P1", "property": "spontaneous polarisation and its reversal", "method": {"name": "r²SCAN, by the Berry phase along a path from a relaxed non-polar structure, at 0 K", "program": "The DFT code, with our own scripts for that structure, the path, the branch and the barrier", "known_error": "In our tests on 22 ferroelectric phases, the polarisation at 0 K was typically 28% from the one measured at finite temperature and usually too high, by half or more in all five with barriers under 5 meV per atom. At worst it was 6.6 times the measured one in SrBi₂Ta₂O₉ and 3.5 times in Sn₂P₂S₆, or 1.9 and 2.3 times other published values, which we took up only after seeing those misses. No measurement tests the barrier or the field."}, "notes": ["The polarisation is the change from the reference, a non-polar structure halfway to the reversed crystal, on the one branch that the Berry phase follows over 7 points of a path from there to the crystal, which are interpolated and not relaxed. It is the charge that this route carries, and one that moves other atoms, or turns whole molecules, can give another size or the opposite sign.", "The components add as vectors along the cell's oblique axes, and so aren't projections.", "The reference was relaxed with its symmetry held, and is given with its own axes, origin and order of sites.", "The ideal field comes from the path's steepest slope of the energy against the polarisation, with the whole crystal turning over at once. Real crystals switch at far lower fields, by moving the walls between domains, if they don't break down first.", "Of six far references that were found, DFT was given only the two that a learned potential, PET-OMat, chose after relaxing each itself. No value here is the potential's.", "References were sought only in the crystal's primitive cell. An antipolar order that needs a larger cell wasn't tried, and could lie far lower, even below the crystal.", "The values leave out spin–orbit coupling.", "The remaining notes are on the crystal's structure and ground state.", "In a wide-gap oxide of Ti, V, Nb, Ta, Mo or W, the gap in r²SCAN is typically 0 to 15% below the measured edge of absorption, by our tests."], "caution": "Some of these results are doubtful; see the notes after them.", "structure": {"cell": {"a": 5.415, "b": 8.718, "c": 8.772, "alpha": 66.35, "beta": 72.02, "gamma": 72.33}, "sites": [["Y", "1a", 0, 0, 0], ["Y", "1a", 0.3315, 0.3256, 0.0008], ["Ta", "1a", 0.0809, 0.6015, 0.2539], ["Ta", "1a", 0.2448, 0.77, 0.7521], ["Ta", "1a", 0.4, 0.9308, 0.2701], ["Ta", "1a", 0.5833, 0.1103, 0.737], ["Ta", "1a", 0.7252, 0.2799, 0.2524], ["Ta", "1a", 0.8971, 0.452, 0.741], ["O", "1a", 0.011, 0.5223, 0.5004], ["O", "1a", 0.0637, 0.1196, 0.1872], ["O", "1a", 0.1182, 0.5656, 0.7926], ["O", "1a", 0.1219, 0.7132, 0.0014], ["O", "1a", 0.1896, 0.2438, 0.8113], ["O", "1a", 0.2336, 0.8036, 0.2113], ["O", "1a", 0.2676, 0.8567, 0.5075], ["O", "1a", 0.3841, 0.9445, 0.7834], ["O", "1a", 0.4327, 0.4721, 0.2425], ["O", "1a", 0.4975, 0.1366, 0.2618], ["O", "1a", 0.5501, 0.0528, 0.0021], ["O", "1a", 0.5971, 0.6412, 0.7435], ["O", "1a", 0.6628, 0.1905, 0.4962], ["O", "1a", 0.6677, 0.3165, 0.741], ["O", "1a", 0.7405, 0.3536, 0.999], ["O", "1a", 0.7431, 0.7902, 0.2576], ["O", "1a", 0.9167, 0.9646, 0.7592], ["O", "1a", 0.9763, 0.425, 0.2169]], "relaxed_in": "r²SCAN", "starting_structure": "a calculated one from the Alexandria database"}, "values": {"spontaneous_polarisation_μC_per_cm2": 25.5, "switching_barrier_upper_bound_meV_per_atom": 5.3, "polar_well_depth_upper_bound_meV_per_atom": 3.6, "ideal_switching_field_upper_bound_MV_per_cm": 8.3, "its_components_along_the_axes_μC_per_cm2": {"a": 11.3, "b": -26.5, "c": -0.1}, "quanta_between_branches_μC_per_cm2": {"a": 24.6, "b": 39.6, "c": 39.8}, "shifts_along_the_polarisation_Å": {"Y1": 0.37, "Y2": 0.26, "Ta1": 0.1, "Ta2": 0.15, "Ta3": 0.03, "Ta4": 0.1, "Ta5": 0.02, "Ta6": 0.09, "O1": 0.04, "O2": 0.18, "O3": 0.12, "O4": -0.12, "O5": 0.1, "O6": 0.16, "O7": 0.11, "O8": 0.08, "O9": -0.32, "O10": -0.54, "O11": 0.09, "O12": 0.02, "O13": 0.1, "O14": 0.04, "O15": -0.13, "O16": -0.23, "O17": 0.07, "O18": 0.22}, "reference_band_gap_eV": 3.29, "reference_energy_above_the_crystal_meV_per_atom": 3.6, "reference_structure": {"space_group": "P-1", "cell": {"a": 5.461, "b": 8.68, "c": 8.779, "alpha": 102.45, "beta": 107.99, "gamma": 108.13}, "sites": [["Y", "2i", 0.1742, 0.3413, 0.9951], ["Ta", "2i", 0.1574, 0.0875, 0.2489], ["Ta", "2i", 0.1699, 0.5801, 0.7422], ["Ta", "2i", 0.4862, 0.2347, 0.7329], ["O", "1a", 0, 0, 0], ["O", "1g", 0, 0.5, 0.5], ["O", "2i", 0.0167, 0.7472, 0.7843], ["O", "2i", 0.1445, 0.5571, 0.1922], ["O", "2i", 0.1875, 0.0584, 0.7462], ["O", "2i", 0.2541, 0.8811, 0.2129], ["O", "2i", 0.2677, 0.3775, 0.7363], ["O", "2i", 0.3779, 0.1701, 0.4953], ["O", "2i", 0.394, 0.6372, 0.0018], ["O", "2i", 0.4696, 0.2698, 0.2321]]}}, "ground_state": {"method": "r²SCAN", "program": "dft", "energy_above_hull_meV_per_atom": 46, "magnetic_order": "none"}, "notes_on_the_results": {"notes": ["The shifts of the crystal's sites run from the reference to the crystal, and are measured from the mean of the O atoms. The largest shift in any direction is 0.69 Å, of O.", "The path has a hump, 51% of the way from the crystal to the reference. It may be far smaller or absent on a better path, and another route could be easier. Without the hump, the barrier would be the reference's own height.", "The path has a gap at every point that was calculated.", "The search went on to far references, which take a large shear, or a shift of over 1.2 Å for some atom or 0.56 Å as a root mean square. Their paths' values are printed only for comparison, since a real crystal may well not switch by so long a route.", "A far one, in space group P-1, lies 152 meV per atom above the crystal. Its unrelaxed path's barrier is 152 meV per atom, and it carries 46.7 μC/cm².", "A far one, in space group P-1, lies 189 meV per atom above the crystal. Its unrelaxed path's barrier is 354 meV per atom, and it carries 25.5 μC/cm².", "The remaining notes are on the crystal's structure and ground state.", "Another structure of this formula, one from the Materials Project in space group P2_1/m, lies 45 meV per atom below the crystal."]}, "run_times": {"this_property": ["r²SCAN relaxation, 6 runs (26 atoms): from 9 s (36 k-points, 2 steps) to 34 s (36 k-points, 16 steps) on 16 vCPUs (AMD EPYC), summing to 2.0 min.", "r²SCAN single point, 3 runs: from 9 s (13 atoms, 252 k-points) to 17 s (26 atoms, 120 k-points) on 16 vCPUs (AMD EPYC), summing to 43 s.", "r²SCAN single point with band energies, 7 runs: from 8 s (26 atoms, 36 k-points, bands at 36 k-points) to 25 s (26 atoms, 36 k-points, bands at 113 k-points) on 16 vCPUs (AMD EPYC), summing to 98 s.", "r²SCAN single point with band energies (13 atoms, 60 k-points, bands at 43 k-points): 12 s on 4 vCPUs (AMD EPYC).", "r²SCAN single point with Berry-phase polarisation, 26 runs (26 atoms): from 10 s (45 k-points) to 26 s (96 k-points) on 16 vCPUs (AMD EPYC), summing to 7.2 min.", "The learned potential PET-OMat, screening of polarisation-switching paths (26 atoms, 6 paths): 44 s on 4 vCPUs (AMD EPYC).", "Together these used 3.1 vCPU-hours."]}}